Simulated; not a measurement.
{"formula": "LaPd2As2", "space_group": "P4/nmm", "property": "Bader charges", "method": {"name": "r²SCAN, with Bader's analysis of the density", "program": "our DFT code", "known_error": "In our tests on over 100 crystals, our DFT code's and VASP's mean charges of an element differed by 0.01 e in the median, and by about 0.3 e at most, in perchlorates, where our DFT code's match a calculation with all the electrons."}, "notes": ["Sites are numbered by element in the order of the structure's list, and are given only where an element's atoms differ by 0.05 e or more.", "A Bader charge is not an oxidation state: in a salt it's usually smaller, and in an alloy it also counts how the atoms share the space.", "Our own script averages the atoms' charges, and gives any maximum of the density on a bond between two like atoms of a non-metal or metalloid to those atoms.", "Electrons between the atoms, as in an electride, count as an atom's unless the density has a maximum there."], "structure": {"origin_choice": 2, "cell": {"a": 4.472, "c": 9.851}, "sites": [["La", "2c", 0.25, 0.25, 0.2501], ["Pd", "2a", 0.75, 0.25, 0], ["Pd", "2c", 0.25, 0.25, 0.6166], ["As", "2b", 0.75, 0.25, 0.5], ["As", "2c", 0.25, 0.25, 0.8686]], "relaxed_in": "r²SCAN", "starting_structure": "a calculated one from the Alexandria database"}, "values": {"mean_charges_e": {"La": 1.65, "Pd": -0.43, "As": -0.4}, "charges_of_unlike_sites_e": {"Pd1": -0.39, "Pd2": -0.47, "As1": -0.31, "As2": -0.48}, "mean_basin_volumes_Å3": {"La": 21.7, "Pd": 18.8, "As": 19.6}}, "ground_state": {"method": "r²SCAN", "program": "our DFT code", "energy_above_hull_meV_per_atom": 0, "magnetic_order": "none"}, "run_times": {"this_property": ["Our DFT code, r²SCAN single point with Bader charges (10 atoms, 432 k-points): 31 s on 4 vCPUs (AMD EPYC)."]}}